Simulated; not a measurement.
{"formula": "KPa(PO4)2", "space_group": "P-3", "property": "refractive index and optical absorption", "method": {"name": "r²SCAN by independent particles, moved to HSE06's gap, without excitons, local fields, phonons or spin–orbit coupling", "program": "dft", "known_error": "In our tests on 54 crystals with direct gaps over 1.2 eV, it missed the refractive index measured below the gap by 3% on average, while Abbe numbers were about a quarter too high, and absorption near the edge was often only half the measured."}, "notes": ["If p, d or f levels of Pa form a band edge, spin–orbit coupling mixes them, which can brighten a weak or forbidden transition, though not one that parity forbids. r²SCAN misplaces the f levels of Pa, so the transitions from or to them are unreliable.", "The onsets share the error of HSE06's gap. In our three tests on gaps that end in an empty f level, HSE06 without spin–orbit coupling lay 0 to 1.1 eV above the measured optical gap.", "The remaining notes are on the crystal's structure and ground state.", "Few compounds of Pa have been made, so a missing competing phase is likelier than usual.", "Where empty 5f levels set the gap, that in r²SCAN can be far narrower than a hybrid functional's, and we haven't tested it against measurement.", "With spin–orbit coupling a gap in r²SCAN is usually too narrow, so it needn't be nearer the real one than the gap without."], "caution": "Some of these results are doubtful; see the notes after them.", "values": {"refractive_index_at_long_wavelengths": 1.65, "electronic_permittivity": 2.73, "refractive_index_at_589_nm": 1.68, "refractive_index_at_589_nm_by_polarisation": {"across c": 1.67, "along c": 1.7}, "birefringence_at_long_wavelengths": 0.033, "birefringence_at_589_nm": 0.035, "abbe_number": 37, "onset_of_direct_absorption_at_1_per_μm_eV": 4.93, "onset_above_band_gap_eV": 0.47, "onset_of_direct_absorption_at_10_per_μm_eV": 5.03, "direct_absorption_at_589_nm_per_μm": 0, "efficiency_of_an_ideal_solar_cell_0.5_μm_thick_by_direct_absorption_percent": 0.0}, "structure": {"cell": {"a": 5.214, "c": 8.404}, "sites": [["K", "1a", 0, 0, 0], ["Pa", "1b", 0, 0, 0.5], ["P", "2d", "1/3", "2/3", 0.2691], ["O", "2d", "1/3", "2/3", 0.0935], ["O", "6g", 0.0922, 0.3665, 0.3435]], "relaxed_in": "r²SCAN", "starting_structure": "a calculated one from the Alexandria database"}, "ground_state": {"method": "r²SCAN", "program": "dft", "energy_above_hull_meV_per_atom": 13, "magnetic_order": "none"}, "notes_on_the_results": {"notes": ["Every transition is moved up by 1.57 eV, which makes the least direct gap 4.46 eV, as in HSE06. That is also its band gap.", "The transition across r²SCAN's least direct gap, at Γ, is forbidden or nearly so: its Kane energy 2|p|²/m is under 0.01 eV. No transition at that point up to 3.0 eV higher has a mean Kane energy of 1 eV.", "Direct absorption that is under 1 per μm, but can still matter in a thick piece, begins at the least direct gap of 4.46 eV.", "The polarisations' onsets lie close together: their spread, from where one reaches 1 per μm to where all do, is 0.02 eV.", "Up to 11 eV, the mean ε₂, smoothed by 0.1 eV, has 6 peaks, of which the lowest in energy and the most prominent are 1.5 at 5.3 eV, 2.6 at 6.1 eV, 1.9 at 6.9 eV and 1.7 at 8.9 eV.", "Spin–orbit coupling, which is left out, narrows the least direct gap by 0.17 eV, and may move the onsets by as much."]}, "run_times": {"this_property": ["HSE06 single point with band energies (12 atoms, 48 k-points, bands at 2 k-points): 22 s on 16 vCPUs (AMD EPYC).", "r²SCAN single point with independent-particle optics (12 atoms, 81 k-points, 93 bands, k·p interpolation between the k-points): 38 s on 4 vCPUs (Intel Xeon).", "r²SCAN single point with independent-particle optics (12 atoms, 81 k-points, 1 k-point for the optics, 33 empty bands): 15 s on 4 vCPUs (Intel Xeon).", "Together these used 9.4 vCPU-minutes."]}}